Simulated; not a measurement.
{"material": "amorphous SiO₂/largely crystalline HfO₂ with an oxide layer of 75% Ti and 25% Mg", "family": "dipole layers between amorphous silica and largely crystalline hafnia", "design": {"dopant": "Mg", "codopant": "Ti", "share": 75}, "added_cations_1e14_per_cm2": {"Mg": 1.81, "Ti": 5.44}, "method": "Learned potentials made this structure. NEP89 quenched the two films, and PET-MAD relaxed them, and then, with every mass set to 25 u, melted the middle of the stack at 5000 K, held it at 3200 K for 4.5 ps, cooled it to 1400 K in 9 ps and then to 100 K, and relaxed it. r²SCAN at 500 eV (PAW, Γ point, dipole correction) then relaxed it for up to 12 steps, towards 0.12 eV/Å. Atoms tagged 0 stayed where the potentials put them, and those tagged 2 moved as one body. The undoped stacks' and crystalline oxides' values were calculated beforehand in the DFT code, with the same PAW files. A threshold shift is the vacuum step of a blank, which is the same stack with a layer of HfO₂, less this stack's.", "check_against_measurements": "This method missed its check: for six elements, differences between mean shifts were 0.32 V off, where 0.25 was allowed and predicting no change gives 0.44. That supports a large change's direction, and not its size. The other quantities are unchecked. Measured with Ti alone, in other stacks: about +0.25 V for 1 nm of its oxide (Maeng et al., Applied Physics Letters 96, 082905, 2010).", "limits": "There is no silicon channel, gate metal or fixed charge, and the layer was put at the interface by hand. The potentials have no explicit long-range electrostatics. PET-MAD's energies favour large dipoles more than r²SCAN's do, so it probably exaggerates differences between layers. The slab's free faces can set its gap. The melt's height is fixed by an assumed volume for each oxide, which the added thickness mostly repeats.", "note": "This is one small glass. Its step scatters from glass to glass by 0.6 to 1.2 V, depending on the layer, so only the mean of many is a prediction. A state's shares are as the DFT code divides it among the atoms, and another division would give other shares.", "zero_of_the_shifts": "The blank only adds HfO₂ to HfO₂, which should shift nothing, yet its vacuum step lies 0.26 ± 0.05 V from that of the stack with no layer, for an unknown cause. So the zero of these shifts is unsure by about that much, and those from the blank were mostly more negative than the measured ones. This layer's mean shift is negative from the blank and positive from the stack with no layer, so the calculation doesn't show which way it moves a threshold.", "threshold_shift_of_all_cells_V": {"mean": -0.209, "standard_error": 0.064, "cells": 125, "mean_from_the_stack_with_no_layer": 0.057}, "r2SCAN": {"vacuum_step_hafnia_less_silica_eV": -2.073, "slab_gap_eV": 3.405, "highest_filled_state_shares": {"Si": 0.03, "O": 0.95, "Hf": 0.0, "Ti": 0.0, "Mg": 0.02}, "lowest_empty_state_shares": {"Si": 0.01, "O": 0.21, "Hf": 0.02, "Ti": 0.76, "Mg": 0.0}, "threshold_shift_V": -0.009, "largest_force_left_eV_per_angstrom": 0.114, "dopants": {"Mg": {"effective_coordination_number": 3.81, "oxygen_bond_angstrom": 2.0, "share_of_its_oxygens_on_Si": 0.75, "share_of_its_oxygens_on_Hf": 0.25}, "Ti": {"effective_coordination_number": 4.42, "oxygen_bond_angstrom": 1.874, "share_of_its_oxygens_on_Si": 0.52, "share_of_its_oxygens_on_Hf": 0.3}}, "Si_O_Si_bridges": 40, "oxygens_on_one_Si": 16, "O_O_bonds": 0}, "structure_from_the_learned_potentials": {"cell_angstrom": [10.5, 10.5, 29.0], "elements": "Si Si Si O O Si O Si O O O O O Si O Si O Si O O O Si O O Si O O O O O Si Si Si O Si Si O Si O O O O Si O Si O O O O O Si Si O O O Si Si O O O Si O O Si O O O O O O O O Hf O O O Hf O O O O O O O O O O O Hf Hf O O O O Hf O Hf Hf Hf Hf Hf O O O O Hf O Hf O Hf Hf O O O O Hf O O Hf O Hf Hf Hf O O Hf Hf O Hf Hf O O O O Hf O O O O O O O O O O O Ti O O Ti Mg Ti O O O O O O Ti O O Ti Ti Mg O O", "tags": "1000001001111010101000100000111111001100000110100011111111101111011010001222122122122221111112211121212112121222112111222112211122122121112212211111111111111111111111", "positions_angstrom": [[3.133, 5.349, 11.479], [4.351, 6.326, 9.038], [2.448, 8.462, 8.189], [2.838, 4.144, 6.349], [7.627, 9.33, 5.491], [5.653, 1.527, 7.938], [5.186, 0.676, 9.23], [7.677, 0.293, 6.185], [6.146, 0.677, 6.619], [5.911, 5.986, 15.193], [0.524, 6.002, 10.272], [3.845, 6.447, 10.55], [3.067, 10.003, 13.719], [7.079, 5.138, 6.291], [7.038, 1.47, 11.927], [1.261, 4.443, 6.598], [2.28, 5.961, 12.661], [0.442, 7.311, 6.539], [4.031, 9.454, 11.105], [1.574, 8.473, 6.805], [0.241, 3.421, 5.797], [9.214, 2.897, 6.114], [6.393, 5.432, 12.532], [8.537, 1.519, 5.455], [8.112, 7.9, 6.121], [5.745, 7.101, 8.879], [7.882, 7.853, 7.742], [10.353, 6.924, 7.99], [2.355, 4.244, 10.508], [9.334, 2.235, 12.526], [0.18, 7.396, 9.552], [8.569, 1.092, 11.586], [7.724, 5.999, 11.849], [10.363, 3.519, 10.515], [7.291, 6.694, 8.731], [4.309, 4.074, 7.027], [4.993, 2.369, 13.23], [9.259, 8.516, 12.101], [3.362, 9.729, 8.537], [4.557, 2.524, 7.34], [8.149, 4.062, 5.73], [8.451, 0.153, 7.603], [8.473, 1.536, 8.472], [9.698, 8.195, 10.56], [3.816, 0.049, 9.88], [7.405, 5.312, 7.883], [1.435, 8.389, 9.448], [3.285, 7.091, 8.103], [7.002, 2.208, 8.541], [9.685, 7.836, 5.687], [4.217, 9.402, 12.709], [9.97, 3.702, 12.086], [7.796, 6.268, 10.212], [4.23, 4.298, 12.012], [0.718, 3.924, 13.053], [0.165, 7.864, 14.822], [6.139, 1.23, 13.263], [8.913, 1.21, 10.01], [10.348, 8.263, 13.272], [4.376, 4.826, 8.462], [0.832, 2.307, 16.232], [4.577, 7.904, 13.249], [1.971, 1.133, 16.168], [0.916, 4.505, 9.805], [0.984, 4.418, 8.218], [2.967, 1.231, 10.498], [5.527, 10.265, 13.082], [9.368, 2.627, 7.712], [8.885, 10.1, 12.125], [7.318, 6.586, 5.557], [1.026, 5.926, 5.961], [5.529, 4.662, 6.102], [1.281, 9.79, 19.41], [3.861, 6.379, 21.723], [6.348, 1.133, 23.482], [3.861, 9.878, 21.725], [6.766, 2.961, 19.419], [6.391, 6.379, 21.525], [1.144, 6.375, 21.546], [5.289, 4.62, 19.897], [6.347, 4.63, 23.479], [3.549, 1.125, 23.543], [5.275, 1.306, 19.56], [8.788, 8.127, 23.545], [1.103, 4.626, 23.502], [6.348, 8.135, 23.475], [9.118, 2.872, 21.731], [7.848, 4.73, 19.703], [6.655, 9.966, 19.39], [3.953, 8.062, 18.181], [5.288, 8.129, 19.892], [0.067, 6.308, 17.921], [2.531, 8.12, 19.664], [6.39, 9.886, 21.521], [2.4, 6.376, 23.126], [6.459, 8.83, 15.392], [1.418, 6.346, 19.451], [9.279, 4.664, 18.17], [10.235, 1.124, 22.026], [9.302, 1.126, 18.163], [7.641, 9.877, 23.11], [7.79, 8.284, 19.169], [1.145, 9.877, 21.545], [5.917, 3.802, 17.557], [2.514, 0.995, 19.589], [2.4, 2.874, 23.125], [8.68, 4.36, 16.124], [10.232, 4.624, 22.028], [7.632, 0.079, 17.407], [7.641, 6.377, 23.112], [2.4, 9.876, 23.126], [9.117, 9.875, 21.729], [2.697, 9.753, 17.758], [5.326, 6.451, 17.926], [6.392, 2.875, 21.523], [1.622, 2.848, 19.515], [7.057, 1.096, 14.648], [7.836, 1.081, 19.725], [7.64, 2.873, 23.112], [3.548, 8.126, 23.542], [4.979, 4.628, 22.006], [4.074, 4.734, 18.278], [6.695, 6.474, 19.392], [1.145, 2.87, 21.543], [3.863, 2.877, 21.727], [9.365, 7.93, 17.839], [3.876, 0.958, 18.011], [4.605, 0.679, 16.066], [4.978, 8.13, 22.004], [4.98, 1.128, 22.006], [5.291, 9.745, 17.928], [1.104, 8.127, 23.503], [8.787, 4.623, 23.543], [3.681, 4.721, 14.549], [10.234, 8.126, 22.028], [0.076, 4.534, 19.834], [0.022, 1.128, 19.862], [0.002, 8.048, 19.841], [1.104, 1.128, 23.503], [8.79, 1.123, 23.544], [3.246, 2.897, 18.022], [9.118, 6.376, 21.733], [3.547, 4.628, 23.541], [7.964, 6.214, 17.709], [2.826, 6.31, 17.904], [8.306, 2.865, 18.106], [1.773, 4.986, 14.22], [3.854, 8.283, 16.008], [0.455, 2.743, 17.839], [5.184, 7.63, 14.927], [3.624, 2.523, 11.66], [6.903, 4.773, 16.215], [9.428, 7.962, 15.86], [6.666, 3.656, 14.782], [1.226, 8.983, 15.386], [8.04, 7.494, 12.446], [1.288, 3.661, 15.542], [8.888, 4.903, 12.222], [6.32, 10.465, 16.072], [2.61, 4.63, 19.764], [10.298, 9.796, 17.977], [5.25, 4.378, 13.66], [2.675, 9.956, 15.522], [8.444, 2.608, 14.959], [9.844, 1.649, 15.983], [0.87, 6.401, 14.901]]}, "structure_after_r2SCAN": {"cell_angstrom": [10.5, 10.5, 29.0], "elements": "Si Si Si O O Si O Si O O O O O Si O Si O Si O O O Si O O Si O O O O O Si Si Si O Si Si O Si O O O O Si O Si O O O O O Si Si O O O Si Si O O O Si O O Si O O O O O O O O Hf O O O Hf O O O O O O O O O O O Hf Hf O O O O Hf O Hf Hf Hf Hf Hf O O O O Hf O Hf O Hf Hf O O O O Hf O O Hf O Hf Hf Hf O O Hf Hf O Hf Hf O O O O Hf O O O O O O O O O O O Ti O O Ti Mg Ti O O O O O O Ti O O Ti Ti Mg O O", "tags": "1000001001111010101000100000111111001100000110100011111111101111011010001222122122122221111112211121212112121222112111222112211122122121112212211111111111111111111111", "positions_angstrom": [[3.188, 5.246, 11.413], [4.351, 6.326, 9.038], [2.448, 8.462, 8.189], [2.838, 4.144, 6.349], [7.627, 9.33, 5.491], [5.653, 1.527, 7.938], [5.187, 0.697, 9.234], [7.677, 0.293, 6.185], [6.146, 0.677, 6.619], [6.114, 5.784, 14.966], [0.515, 6.009, 10.283], [3.875, 6.4, 10.553], [3.198, 9.805, 13.516], [7.079, 5.138, 6.291], [7.064, 1.474, 11.843], [1.261, 4.443, 6.598], [2.39, 5.892, 12.618], [0.442, 7.311, 6.539], [4.2, 9.326, 10.954], [1.574, 8.473, 6.805], [0.241, 3.421, 5.797], [9.214, 2.897, 6.114], [6.414, 5.37, 12.37], [8.537, 1.519, 5.455], [8.112, 7.9, 6.121], [5.745, 7.101, 8.879], [7.882, 7.853, 7.742], [10.353, 6.924, 7.99], [2.332, 4.206, 10.467], [9.346, 2.222, 12.523], [0.181, 7.396, 9.536], [8.596, 1.07, 11.549], [7.777, 5.976, 11.795], [10.321, 3.518, 10.465], [7.291, 6.694, 8.731], [4.309, 4.074, 7.027], [5.003, 2.231, 13.208], [9.267, 8.501, 12.025], [3.362, 9.729, 8.537], [4.557, 2.524, 7.34], [8.149, 4.062, 5.73], [8.451, 0.153, 7.603], [8.473, 1.536, 8.472], [9.653, 8.22, 10.472], [3.855, 0.004, 9.865], [7.405, 5.312, 7.883], [1.447, 8.375, 9.454], [3.285, 7.091, 8.103], [7.002, 2.208, 8.541], [9.685, 7.836, 5.687], [4.385, 9.25, 12.541], [9.994, 3.692, 12.043], [7.854, 6.254, 10.179], [4.267, 4.155, 11.91], [0.802, 3.855, 12.935], [0.266, 7.751, 14.616], [6.194, 1.141, 13.176], [8.958, 1.196, 9.99], [10.448, 8.196, 13.088], [4.376, 4.826, 8.462], [1.041, 2.101, 15.954], [4.776, 7.745, 13.017], [2.187, 0.946, 15.903], [0.892, 4.515, 9.792], [0.984, 4.418, 8.218], [2.957, 1.087, 10.58], [5.658, 10.152, 12.952], [9.368, 2.627, 7.712], [8.895, 10.085, 12.114], [7.318, 6.586, 5.557], [1.026, 5.926, 5.961], [5.529, 4.662, 6.102], [1.527, 9.607, 19.105], [4.123, 6.18, 21.405], [6.61, 0.934, 23.164], [4.123, 9.68, 21.407], [7.015, 2.766, 19.107], [6.653, 6.181, 21.207], [1.406, 6.176, 21.228], [5.529, 4.428, 19.573], [6.61, 4.432, 23.162], [3.811, 0.927, 23.225], [5.529, 1.11, 19.248], [9.05, 7.928, 23.228], [1.365, 4.427, 23.184], [6.61, 7.937, 23.157], [9.38, 2.674, 21.413], [8.095, 4.526, 19.401], [6.902, 9.773, 19.084], [4.186, 7.865, 17.89], [5.525, 7.928, 19.582], [0.281, 6.126, 17.628], [2.766, 7.925, 19.362], [6.652, 9.687, 21.203], [2.662, 6.178, 22.808], [6.675, 8.607, 15.127], [1.657, 6.153, 19.129], [9.515, 4.464, 17.864], [10.498, 0.925, 21.708], [9.532, 0.918, 17.868], [7.903, 9.679, 22.792], [8.019, 8.074, 18.914], [1.407, 9.679, 21.227], [6.16, 3.598, 17.258], [2.764, 0.807, 19.296], [2.662, 2.676, 22.807], [8.928, 4.146, 15.824], [10.495, 4.425, 21.71], [7.866, -0.16, 17.142], [7.903, 6.178, 22.794], [2.662, 9.678, 22.808], [9.379, 9.676, 21.411], [2.933, 9.569, 17.472], [5.547, 6.265, 17.622], [6.655, 2.677, 21.205], [1.873, 2.663, 19.205], [7.197, 0.954, 14.493], [8.087, 0.88, 19.437], [7.903, 2.675, 22.794], [3.81, 7.928, 23.224], [5.241, 4.43, 21.688], [4.303, 4.544, 17.951], [6.919, 6.261, 19.079], [1.407, 2.672, 21.226], [4.126, 2.679, 21.409], [9.576, 7.75, 17.598], [4.111, 0.778, 17.72], [4.802, 0.462, 15.788], [5.24, 7.932, 21.686], [5.242, 0.93, 21.688], [5.525, 9.547, 17.631], [1.366, 7.929, 23.185], [9.049, 4.425, 23.226], [3.838, 4.672, 14.449], [10.496, 7.928, 21.71], [0.332, 4.329, 19.515], [0.271, 0.935, 19.559], [0.248, 7.855, 19.542], [1.366, 0.929, 23.185], [9.052, 0.924, 23.226], [3.482, 2.706, 17.716], [9.38, 6.177, 21.416], [3.809, 4.429, 23.223], [8.191, 6.011, 17.418], [3.047, 6.123, 17.584], [8.544, 2.661, 17.804], [1.883, 4.893, 14.115], [4.055, 8.093, 15.74], [0.674, 2.521, 17.557], [5.384, 7.425, 14.674], [3.574, 2.383, 11.74], [7.151, 4.561, 15.918], [9.522, 7.874, 15.634], [6.876, 3.493, 14.476], [1.382, 8.792, 15.202], [8.066, 7.468, 12.42], [1.525, 3.484, 15.347], [8.943, 4.906, 12.227], [6.515, 10.227, 15.832], [2.862, 4.447, 19.443], [10.539, 9.603, 17.698], [5.357, 4.266, 13.51], [2.849, 9.748, 15.31], [8.671, 2.404, 14.637], [10.062, 1.448, 15.686], [0.894, 6.262, 14.744]]}, "run_times": ["melt and quench of 2 cells with the learned potential PET-MAD, 64 runs (166 atoms): 2,293 to 5,733 s each on 4 vCPUs (AMD EPYC, Intel Xeon).", "r²SCAN relaxation, 127 runs (166 atoms): 90 to 1,188 s each on 16 vCPUs (AMD EPYC, Intel Xeon).", "HSE06 single point, 4 runs (166 atoms): 429 to 590 s each on 16 vCPUs (AMD EPYC)."]}